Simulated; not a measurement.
{"formula": "NiCO3", "space_group": "R-3c", "property": "relaxed structure and ground state", "method": {"name": "AM05", "program": "VASP 6.6.1", "in_general": "The crystal is relaxed with density functional theory in VASP, a plane-wave PAW code, using AM05, a GGA functional, with spin. DFT starts from a learned potential's guess (PET-MAD or PET-OMat) where that lies near the starting structure, and from the starting structure too where the guess goes far. A few collinear magnetic orders are tried wherever a moment survives, and the relaxation keeps the starting symmetry unless such an order lowers it. All this is at 0 K, for perfectly ordered crystals, without zero-point energy, spin–orbit coupling, a Hubbard U or long-range dispersion forces. VASP gives the energies, forces and stresses, and our own optimiser moves the atoms and the cell, with the stress corrected for the finite cutoff."}, "structure": {"cell": {"a": 4.577, "c": 14.603}, "sites": [["Ni", "6b", 0, 0, 0], ["C", "6a", 0, 0, 0.25], ["O", "18e", 0.2818, 0, 0.25]], "relaxed_in": "AM05", "starting_structure": "a measured one from the Crystallography Open Database", "before_relaxation": {"space_group": "R-3c", "cell": {"a": 4.612, "c": 14.735}, "sites": [["Ni", "6b", 0, 0, 0], ["C", "6a", 0, 0, 0.25], ["O", "18e", 0.2799, 0, 0.25]]}}, "values": {"volume_Å3_per_atom": 8.83, "density_g_per_cm3": 4.46, "band_gap_eV": 1.27, "least_direct_gap_eV": 1.3, "magnetic_order": "antiferromagnetic", "net_spin_moment_μB_per_formula_unit": 0.0, "largest_atomic_spin_moment_μB": 1.49}, "measured": ["Measured at an unlisted temperature: a = 4.612 Å and c = 14.735 Å (Pertlik, Acta Crystallographica C, 1986; COD 9007712). The relaxed volume is 2.4% smaller. In the measured cell, the relaxed fractional coordinates put every atom within 0.01 Å of its measured place."], "notes_on_the_results": {"notes": ["Relaxed NiCO₃: space group R-3c, 10 atoms in the primitive cell, 8.83 Å³ per atom, 4.46 g/cm³", "Neighbours: Ni has 6 O at 2.06 Å [NiO₆ octahedron]. C has 3 O at 1.29 Å. O has 1 C at 1.29 Å and 2 Ni at 2.06 Å. The shortest Ni–Ni distance is 3.59 Å.", "Elemental C couldn't be calculated in AM05, so there is no formation energy.", "Elemental O couldn't be calculated in AM05, so there is no formation energy.", "Magnetism: antiferromagnetic, with no net moment. Spins are opposed in all of the Ni–Ni pairs at 3.59 Å and in none at 4.58 Å. The spins form alternating (001) layers, 2.4 Å apart. The moments within atomic spheres, whose radii are about 0.4 of each atom's shortest bond and so grow with it, are Ni ±1.49 μB.", "This is the lowest state found from seven collinear starts. On the structure relaxed from parallel spins, rougher runs with fewer k-points give the states these energies in meV per Ni, by the share of Ni–Ni pairs that are opposed: this order (all at 3.59 Å and none at 4.58 Å), −34; 2/3 at 3.59 Å and 2/3 at 4.58 Å, −19.7; half at 3.59 Å and none at 4.58 Å, −16.4; half at 3.59 Å and 2/3 at 4.58 Å, −11.1; parallel, 0. With each relaxed and with the full k-points, this state lies 34 meV per Ni below parallel spins. The list leaves out further states, from −2.9 up.", "Band gap (AM05): 1.27 eV, indirect, from a point near k = (0.24, 0.13, 0.93) to a point near k = (0.11, 0.29, 0.22). The least direct gap is 1.30 eV, at a point near k = (0.24, 0.16, 0.7). Here k is in the reciprocal axes of the conventional cell."]}, "run_times": {"this_calculation": ["VASP, AM05 single point, 8 runs (10 atoms): from 15 s (100 k-points, light settings) to 54 s (288 k-points, spin-polarised) on 16 vCPUs, summing to 5.0 min.", "VASP, AM05 single point, 4 runs (20 atoms, spin-polarised, light settings): from 52 s (50 k-points) to 1.8 min (64 k-points) on 32 vCPUs, summing to 5.5 min.", "The learned potential PET-OMat, finite-difference Hessian to precondition DFT's relaxation, 2 runs (10 atoms): 10 s each on 4 vCPUs (AMD EPYC).", "VASP, AM05 relaxation, 2 runs (10 atoms, spin-polarised): 69 s (4×4×4 k-mesh, 3 steps) and 2.9 min (100 k-points, 4 steps) on 16 vCPUs.", "VASP, AM05 single point with band energies (10 atoms, 245 k-points, bands at 408 k-points, spin-polarised): 4.4 min on 16 vCPUs (AMD EPYC).", "Together these used 6.5 vCPU-hours."]}}